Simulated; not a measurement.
{"title": "Diffusion of Na through CuAl₂, by Al vacancies", "series": ["Guests in CuAl₂, on the Al site", "Na in intermetallic compounds, on a host atom's site"], "method": "Plane-wave PAW DFT in our DFT code, in a neutral periodic cell of the ideal crystal, of fixed size, at 0 K, with no zero-point energy or spin–orbit coupling. The learned potential PET-MAD-S 1.6 proposed starting structures, and gives none of the values. r²SCAN relaxed them with quicker settings: a 2×2×2 k-mesh, a smearing of 0.2 eV, coarser grids, larger cores for a host's late metals, and plane waves that fade out around 390 eV. r²SCAN's energies are single points at those structures, on a 6×6×5 mesh (interpolated from a coarser one) with that cutoff at 450 eV and a search for lower electronic and magnetic states, and are extrapolated from a smearing of 0.1 eV to none. PBEsol, RPBE and optB86b-vdW gave single points on the coarse mesh, with spin only where r²SCAN has moments and with those structures stretched to each one's own lattice, and take r²SCAN's correction for the mesh.", "search": "The potential found 23 forms and tried 101 paths between them. r²SCAN then made 15 relaxations, screened the saddles that could matter by single points, and made 8 climbing-image elastic bands, from bent starts. No saddle's vibrations were calculated. The search allows one vacancy, within 5.9 Å of the guest, and at most one host atom on a wrong site, so it leaves out clusters of vacancies. This is diffusion through the perfect lattice, while in a real film grain boundaries are often much faster.", "definitions": "The migration barrier is the highest saddle of the lowest path found on which the guest can travel without end, over the defect's lowest form. The pair has to travel as a whole, so the vacancy must also get round the guest, or leave it and come back. A binding energy is positive where the two attract. The activation energies are the highest saddle over the lone guest on its site, with and without the cost of making the vacancy, and hold at low temperature while few guests are paired. But where a vacancy costs less than the binding energy, most guests on these sites are paired in equilibrium, so the one with equilibrium vacancies counts from the pair, and equals the migration barrier. Clusters aren't allowed for. A guest that prefers another sort of site has to pay that difference too. A removed host atom goes to a reservoir at either of two limits. Each is where the host meets that pure element (face-centred cubic Cu; face-centred cubic Al) or, if that comes first, where the other element's vacancies cost nothing. Each method has its own limits, which are named as in r²SCAN. These are outer bounds, which ignore antisites, the host's other compounds and any that the guest would form. A relaxation volume is by how much the defect would swell the crystal at a fixed shape (which the bulk modulus also assumes), and directions are on the conventional cell's three axes.", "known_errors": "Against measurements, the main method's activation energies with equilibrium vacancies, taken at a pure element's chemical potential or midway between the two and not at these records' narrower limits, were 51% off on average (2.25 eV, and at worst 101% too high, for Mo in MoSi₂) for 10 cases in TiC, ZrC, NbC, NiAl, MoSi₂, TiSi₂, CoSi₂ and TiN, and 9 were too high. That misses our mark for the values. The other functionals erred alike. The cell's size and the search's limits explain a part. The rest, which wasn't tested, is probably that real samples are off stoichiometry, and diffuse by clusters of defects or along boundaries. So diffusion in a real film may be many decades faster. The barrier wasn't checked apart from the other terms. In tests, a final mesh 1.6 times as dense moved 9 barriers by 0.01 eV on average (0.4% of their size, and 0.03 eV at most), and 21 vacancies' formation energies by 0.03 eV on average (1.4% of their size, and 0.13 eV at most). Cells of twice the size moved 14 barriers by 0.09 eV on average (3.0% of their size, and 0.39 eV at most), and 12 vacancies' formation energies by 0.07 eV on average (2.3% of their size, and 0.29 eV at most). VASP in our DFT code's place moved 7 barriers by 0.01 eV on average (0.3% of their size, and 0.02 eV at most), and 4 vacancies' formation energies by 0.01 eV on average (0.3% of their size, and 0.02 eV at most). The search can miss a lower path or form. Of 53 routes that a test searched again, twice as hard and with other potentials, 4 ended with a saddle or a resting form over 0.1 eV lower, and 2 with one that much higher, by up to 23% of the barrier. Binding energies are less sure in proportion. The denser mesh moved 7 of them by 0.03 eV on average (9% of their size, and 0.06 eV at most), and the larger cells moved 10 by 0.04 eV (10%, and 0.14 eV at most).", "doubts": ["Some of these results are doubtful; see the notes after them."], "host": {"name": "CuAl₂", "structure": "the θ phase", "space_group": "I4/mcm (140)", "r²SCAN lattice constants, Å": [6.001, 6.001, 4.801], "r²SCAN bulk modulus, GPa": 114, "supercell": "96 sites, at least 12 Å from their images", "formation energy, eV per atom": {"r²SCAN": -0.16, "PBEsol": -0.17, "RPBE": -0.15, "optB86b-vdW": -0.16}, "r²SCAN mean Bader charges, e": {"Cu": -2.1, "Al": 1.06}, "r²SCAN chemical potentials, in eV from the pure elements'": {"Cu-rich": {"Cu": 0.0, "Al": -0.24}, "Al-rich": {"Cu": -0.48, "Al": 0.0}}}, "values": {"migration barrier, eV": {"r²SCAN": 1.4, "PBEsol": 1.44, "RPBE": 1.38, "optB86b-vdW": 1.36}, "vacancy's formation energy, eV": {"against pure Al": {"r²SCAN": 1.33, "PBEsol": 1.5, "RPBE": 1.3, "optB86b-vdW": 1.4}, "Cu-rich": {"r²SCAN": 1.09, "PBEsol": 1.24, "RPBE": 1.07, "optB86b-vdW": 1.16}, "Al-rich": {"r²SCAN": 1.33, "PBEsol": 1.5, "RPBE": 1.3, "optB86b-vdW": 1.4}}, "activation energy with equilibrium vacancies, eV": {"Cu-rich": {"r²SCAN": 1.53, "PBEsol": 1.67, "RPBE": 1.45, "optB86b-vdW": 1.54}, "Al-rich": {"r²SCAN": 1.77, "PBEsol": 1.93, "RPBE": 1.68, "optB86b-vdW": 1.78}}, "binding energy of the lowest pair, eV": {"r²SCAN": 0.96, "PBEsol": 1.01, "RPBE": 1.0, "optB86b-vdW": 0.97}, "activation energy at a fixed concentration of vacancies, eV": {"r²SCAN": 0.44, "PBEsol": 0.43, "RPBE": 0.38, "optB86b-vdW": 0.39}, "r²SCAN binding energy of a pair 5.77 Å apart, partly with the quicker settings, eV": 0.08, "the path's highest hop that moves the guest": {"in which": "the guest moves 2.5 Å", "its top over the lowest pair, eV": {"r²SCAN": 0.95, "PBEsol": 0.96, "RPBE": 0.97, "optB86b-vdW": 0.95}}, "directions": "That barrier is for travel along [0 0 1] or any equivalent. A vacancy that goes further than 5.9 Å from the guest wasn't tried, and might open more directions at that barrier.", "migration barrier within the (1 1 0) plane or any equivalent (an upper bound), eV": {"r²SCAN": 1.51, "PBEsol": 1.45, "RPBE": 1.38, "optB86b-vdW": 1.36}, "migration barrier in all three dimensions (an upper bound), eV": {"r²SCAN": 1.65, "PBEsol": 1.77, "RPBE": 1.58, "optB86b-vdW": 1.6}, "agreement": "r²SCAN, PBEsol, RPBE and optB86b-vdW put the migration barrier from 1.36 to 1.44 eV, a spread of 6% of r²SCAN's value."}, "rates": {"about": "Each is log₁₀ of a rate in s⁻¹, as ν exp(−E/kT) with that functional's energy. ν is 3.9 THz, the frequency in a sine-shaped well of the limiting hop's r²SCAN height, length and mass. That leaves out the entropy and the number of equivalent hops, which can add two or more decades, and an error of 0.1 eV is 0.75 decades at 400 °C.", "one pair's passages over the highest saddle": {"100 °C": {"r²SCAN": -6.3, "PBEsol": -6.9, "RPBE": -6.1, "optB86b-vdW": -5.8}, "400 °C": {"r²SCAN": 2.1, "PBEsol": 1.8, "RPBE": 2.2, "optB86b-vdW": 2.4}, "800 °C": {"r²SCAN": 6.0, "PBEsol": 5.8, "RPBE": 6.1, "optB86b-vdW": 6.2}}}, "the lowest form, in r²SCAN": {"form": "The guest lies off the sites, 1.34 Å from the nearest. Empty sites: Al (1.3 Å from the guest), Al (1.4 Å from the guest).", "guest's nearest atoms' distances, Å": {"Al": [2.88, 2.88, 2.88, 2.88, 2.99, 2.99, 3.62, 3.62, 3.63, 3.63], "Cu": [3.22, 3.22, 3.22, 3.22, 3.22, 3.22, 3.22, 3.22]}, "guest's Bader charge, e": 0.79, "guest's Bader volume, Å³": 8.3, "guest's moment, μB": 0.0, "relaxation volume, Å³": -0.2, "atoms around the guest (x y z from it, Å)": "Al 0.98 0.97 2.53; Al -0.97 -0.98 -2.53; Al 0.98 0.97 -2.53; Al -0.97 -0.98 2.53; Al 2.12 2.11 0.00; Al -2.11 -2.12 0.00; Cu 0.06 2.98 1.20; Cu 0.06 2.98 -1.20; Cu -2.98 -0.06 -1.20; Cu -2.98 -0.06 1.20; Cu 2.99 0.05 1.20; Cu -0.05 -2.99 -1.20; Cu -0.05 -2.99 1.20; Cu 2.99 0.05 -1.20"}, "the highest saddle, in r²SCAN": {"on a hop in which": "an atom of Al moves 2.55 Å", "that atom's nearest atoms' distances, Å": {"Cu": [2.32, 2.33], "Al": [2.79, 2.79, 2.8, 2.8]}, "guest's nearest atoms' distances, Å": {"Cu": [2.71, 2.71, 2.72, 2.72], "Al": [2.94, 3.02, 3.02, 3.02, 3.03, 3.03, 3.06, 3.09, 3.09, 3.39, 3.39]}, "guest's moment, μB": 0.0, "relaxation volume, Å³": 7.3, "atoms around the guest (x y z from it, Å)": "Cu -0.81 -2.28 1.21; Cu 2.28 0.81 1.21; Cu 2.28 0.82 -1.23; Cu -0.82 -2.28 -1.23; Al -2.08 2.08 -0.01; Al -1.74 -0.17 2.46; Al 0.17 1.74 2.46; Al 1.27 -1.27 -2.43; Al -1.74 -0.16 -2.48; Al 0.16 1.74 -2.48; Al 1.31 -1.31 2.43; Al 1.27 2.82 -0.01; Al -2.82 -1.27 -0.01; Al 3.17 -1.21 -0.02; Al 1.21 -3.17 -0.02"}, "path": {"about": "Energies here are r²SCAN's with the quicker settings, over form A, which is the lowest with the final ones. These hops can be repeated without end, and each round advances the guest by 2.4 Å along [0 0 1] on average.", "forms": {"A": {"energy, eV": 0.0, "form": "The guest lies off the sites, 1.34 Å from the nearest. Empty sites: Al (1.3 Å from the guest), Al (1.4 Å from the guest)."}, "B": {"energy, eV": 0.7, "form": "The guest is on a site of Al, 0.21 Å from its centre. Empty site: Al (2.7 Å from the guest)."}, "C": {"energy, eV": 0.87, "form": "The guest is on a site of Al, 0.25 Å from its centre. Empty site: Al (5.1 Å from the guest)."}, "D": {"energy, eV": 0.86, "form": "The guest is on a site of Al, 0.22 Å from its centre. Empty site: Al (6.0 Å from the guest)."}}, "hops": [{"from": "B", "to": "C", "in which": "an atom of Al moves 2.65 Å", "top, eV": 1.26}, {"from": "C", "to": "D", "in which": "an atom of Al moves 2.55 Å", "top, eV": 1.4}, {"from": "D", "to": "C", "in which": "an atom of Al moves 2.55 Å", "top, eV": 1.4}, {"from": "C", "to": "B", "in which": "an atom of Al moves 2.65 Å", "top, eV": 1.26}, {"from": "B", "to": "B", "in which": "the guest moves 2.5 Å", "top, eV": 0.96}]}, "notes_on_the_results": {"doubts": ["A host atom's hop limits the path, and atoms can take wrong sites well under its top. Cycles with two host atoms on wrong sites weren't tried, so the barrier is an upper bound."]}, "run_times": ["r²SCAN relaxation of the perfect supercell, in our DFT code (96 atoms): 31 s on 16 vCPUs (AMD EPYC).", "r²SCAN single points at the full cutoff, on the fine mesh with a search for lower electronic states, and on the coarse mesh, in our DFT code, 3 runs (95 to 96 atoms): 381 to 438 s each on 16 vCPUs (AMD EPYC).", "single points in PBEsol, RPBE, optB86b-vdW, in our DFT code, 3 runs (95 to 96 atoms): 53 to 74 s each on 8 vCPUs (AMD EPYC).", "relaxations of a reference crystal or molecule in each functional, in our DFT code, 8 runs (1 to 6 atoms): 5 to 119 s each on 8 vCPUs (AMD EPYC).", "a search for forms and paths with the learned potential PET-MAD-S 1.6, which only proposes structures (95 atoms): 579 s on 8 vCPUs (Intel Xeon).", "a stretch of the search for the lowest path, which is many r²SCAN relaxations and elastic bands, in our DFT code (95 atoms): 187 s on one H100.", "r²SCAN single points at the full cutoff, on the fine mesh with a search for lower electronic states, and on the coarse mesh, in our DFT code, 8 runs (95 atoms): 23 to 36 s each on one H100.", "single points in PBEsol, RPBE, optB86b-vdW, in our DFT code (95 atoms): 34 s on one H100.", "a search for single sites' forms with the learned potential PET-MAD-S 1.6, which only proposes structures, 2 runs (95 to 96 atoms): 51 to 171 s each on 4 vCPUs (AMD EPYC, Intel Xeon).", "r²SCAN relaxations of one site, in our DFT code, 2 runs (95 to 96 atoms): 37 to 47 s each on 8 vCPUs (AMD EPYC)."]}